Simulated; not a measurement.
{"material": "amorphous SiO₂/largely crystalline HfO₂ with an oxide layer of 50% Mg and 50% Y", "family": "dipole layers between amorphous silica and largely crystalline hafnia", "design": {"dopant": "Mg", "codopant": "Y", "share": 50}, "added_cations_1e14_per_cm2": {"Mg": 3.63, "Y": 3.63}, "method": "Learned potentials made this structure. NEP89 quenched the two films, and PET-MAD relaxed them, and then, with every mass set to 25 u, melted the middle of the stack at 5000 K, held it at 3200 K for 4.5 ps, cooled it to 1400 K in 9 ps and then to 100 K, and relaxed it. r²SCAN at 500 eV (PAW, Γ point, dipole correction) then relaxed it for up to 12 steps, towards 0.12 eV/Å. Atoms tagged 0 stayed where the potentials put them, and those tagged 2 moved as one body. The undoped stacks' and crystalline oxides' values were calculated beforehand in the DFT code, with the same PAW files. A threshold shift is the vacuum step of a blank, which is the same stack with a layer of HfO₂, less this stack's.", "check_against_measurements": "This method missed its check: for six elements, differences between mean shifts were 0.32 V off, where 0.25 was allowed and predicting no change gives 0.44. That supports a large change's direction, and not its size. The other quantities are unchecked. Measured with Y alone, in other stacks: −0.14 V for 0.1 nm of its oxide, and −0.22 V for 0.7 nm (Zheng et al., IEEE Transactions on Electron Devices, 2022).", "limits": "There is no silicon channel, gate metal or fixed charge, and the layer was put at the interface by hand. The potentials have no explicit long-range electrostatics. PET-MAD's energies favour large dipoles more than r²SCAN's do, so it probably exaggerates differences between layers. The slab's free faces can set its gap. The melt's height is fixed by an assumed volume for each oxide, which the added thickness mostly repeats.", "note": "This is one small glass. Its step scatters from glass to glass by 0.6 to 1.2 V, depending on the layer, so only the mean of many is a prediction. A state's shares are as the DFT code divides it among the atoms, and another division would give other shares.", "zero_of_the_shifts": "The blank only adds HfO₂ to HfO₂, which should shift nothing, yet its vacuum step lies 0.26 ± 0.05 V from that of the stack with no layer, for an unknown cause. So the zero of these shifts is unsure by about that much, and those from the blank were mostly more negative than the measured ones.", "threshold_shift_of_all_cells_V": {"mean": -0.422, "standard_error": 0.072, "cells": 128, "mean_from_the_stack_with_no_layer": -0.158}, "r2SCAN": {"vacuum_step_hafnia_less_silica_eV": -0.171, "slab_gap_eV": 3.733, "highest_filled_state_shares": {"O": 0.96, "Si": 0.0, "Hf": 0.04, "Mg": 0.0, "Y": 0.0}, "lowest_empty_state_shares": {"O": 0.6, "Si": 0.12, "Hf": 0.14, "Mg": 0.05, "Y": 0.08}, "threshold_shift_V": -2.214, "largest_force_left_eV_per_angstrom": 0.039, "dopants": {"Mg": {"effective_coordination_number": 4.69, "oxygen_bond_angstrom": 2.058, "share_of_its_oxygens_on_Si": 0.39, "share_of_its_oxygens_on_Hf": 0.72}, "Y": {"effective_coordination_number": 5.1, "oxygen_bond_angstrom": 2.242, "share_of_its_oxygens_on_Si": 0.58, "share_of_its_oxygens_on_Hf": 0.63}}, "Si_O_Si_bridges": 40, "oxygens_on_one_Si": 16, "O_O_bonds": 0}, "structure_from_the_learned_potentials": {"cell_angstrom": [10.5, 10.5, 29.0], "elements": "O Si Si Si O O O Si O O O Si Si O Si O Si Si Si O Si O O Si O O O Si Si O O O O O Si O O Si O O Si O O O O Si O O Si O O O O Si O Si O O O Si Si O O Si O O O O O O O O Hf O O Hf O O O O Hf O O Hf Hf O Hf O O O Hf O Hf O O O O O Hf O Hf O O O Hf O O Hf O O Hf Hf O O Hf O O O O Hf Hf O O O O Hf O Hf O O Hf O O O Hf O O O Hf O Hf O O Hf O Mg O O Mg Mg O O O Y Y Y O Y O O Mg O", "tags": "111000111110010001101110010110011100010110000011001010110000011100100001212122111212211222111112212121112212111121222211221111222212112222221121111111111111111111", "positions_angstrom": [[3.278, 3.537, 12.523], [3.614, 4.658, 11.37], [6.36, 7.388, 9.343], [1.159, 3.825, 6.135], [6.919, 7.622, 6.15], [6.469, 1.469, 6.372], [10.328, 4.44, 10.227], [0.663, 5.158, 11.481], [9.688, 1.174, 12.845], [7.422, 2.018, 11.129], [4.331, 0.797, 14.027], [8.874, 3.632, 6.46], [10.361, 4.846, 8.636], [5.223, 1.69, 16.326], [3.841, 4.795, 5.939], [1.033, 4.197, 7.722], [7.846, 0.888, 7.049], [7.42, 0.714, 10.199], [4.581, 9.803, 10.133], [4.77, 3.497, 5.54], [6.317, 6.009, 11.961], [9.91, 1.227, 10.033], [0.684, 10.143, 11.182], [8.081, 8.376, 7.034], [1.217, 0.791, 8.372], [6.978, 4.713, 12.564], [1.856, 8.238, 7.552], [3.268, 8.542, 14.804], [0.424, 0.02, 9.512], [8.982, 2.022, 6.754], [10.392, 9.069, 9.004], [4.696, 5.752, 11.849], [6.588, 8.7, 15.382], [8.332, 10.101, 11.065], [2.26, 1.358, 7.269], [3.602, 4.779, 7.538], [3.718, 9.927, 8.762], [1.96, 3.424, 13.533], [2.317, 4.683, 5.346], [0.646, 3.934, 12.637], [6.083, 8.449, 13.803], [7.567, 8.204, 8.594], [1.594, 2.268, 6.12], [10.159, 4.002, 5.509], [4.715, 6.122, 5.617], [6.066, 3.047, 6.423], [1.734, 1.815, 13.842], [5.286, 8.342, 10.11], [0.318, 7.854, 8.028], [0.245, 6.421, 8.801], [3.778, 10.287, 11.408], [8.157, 9.908, 6.493], [2.226, 4.317, 14.84], [4.162, 3.597, 8.48], [0.119, 6.483, 12.16], [8.858, 5.224, 15.816], [7.372, 3.883, 5.898], [3.384, 2.216, 8.081], [7.768, 0.681, 8.635], [3.17, 9.232, 7.386], [5.41, 7.195, 6.627], [4.14, 3.871, 10.055], [6.889, 6.368, 10.469], [9.7, 0.4, 11.45], [5.585, 6.609, 8.142], [2.811, 0.039, 6.492], [5.832, 0.35, 10.276], [9.612, 7.793, 6.907], [8.996, 4.578, 7.783], [4.389, 8.449, 6.695], [5.712, 3.369, 7.995], [2.1, 9.52, 14.179], [4.126, 0.029, 23.225], [1.781, 8.984, 19.953], [5.598, 0.03, 21.84], [3.103, 0.11, 19.571], [2.834, 8.786, 23.597], [8.118, 7.028, 21.646], [6.704, 3.315, 17.887], [4.478, 6.942, 17.246], [0.391, 5.455, 18.482], [8.122, 3.529, 21.647], [4.713, 4.641, 16.347], [4.126, 3.53, 23.228], [6.71, 5.282, 22.132], [4.852, 9.914, 18.829], [2.94, 5.515, 16.386], [5.593, 7.03, 21.838], [0.027, 1.779, 23.648], [0.027, 8.781, 23.65], [5.925, 1.394, 18.339], [7.354, 5.486, 16.475], [8.06, 3.515, 19.539], [1.684, 6.84, 17.51], [6.881, 5.244, 19.87], [2.873, 0.03, 21.639], [5.274, 8.778, 23.653], [6.7, 7.249, 12.951], [9.378, 3.529, 23.228], [9.444, 6.522, 15.086], [1.46, 5.284, 22.126], [4.072, 1.898, 19.0], [6.882, 1.813, 20.014], [6.831, 10.362, 17.215], [1.463, 1.781, 22.125], [0.342, 7.033, 21.835], [3.922, 9.362, 16.066], [6.713, 1.78, 22.133], [6.458, 9.925, 13.243], [9.405, 2.365, 18.652], [10.271, 0.707, 14.77], [5.865, 5.562, 18.052], [5.598, 3.53, 21.841], [0.808, 1.537, 16.264], [1.462, 8.782, 22.124], [0.347, 0.031, 21.834], [0.025, 5.281, 23.651], [5.272, 5.281, 23.654], [10.064, 9.306, 15.074], [2.965, 3.692, 19.496], [9.376, 7.03, 23.228], [8.124, 0.024, 21.647], [6.796, 7.485, 18.418], [9.973, 9.969, 17.883], [9.388, 5.0, 19.679], [0.355, 1.239, 18.188], [2.871, 3.532, 21.644], [9.381, 0.027, 23.227], [8.084, 5.282, 23.601], [8.087, 1.782, 23.602], [0.933, 8.55, 18.26], [2.831, 5.286, 23.597], [1.604, 5.08, 20.052], [2.057, 4.157, 17.696], [6.712, 8.78, 22.131], [2.866, 7.039, 21.642], [0.346, 3.532, 21.835], [2.834, 1.783, 23.596], [4.123, 7.032, 23.226], [5.275, 1.78, 23.654], [5.54, 8.637, 17.388], [9.895, 4.742, 16.937], [8.084, 8.779, 23.604], [6.373, 0.492, 15.058], [2.464, 7.133, 15.028], [2.719, 0.316, 12.849], [8.418, 0.804, 15.409], [9.973, 7.347, 18.773], [8.574, 9.532, 16.515], [8.316, 6.72, 19.669], [1.631, 1.702, 19.812], [4.483, 8.185, 13.8], [2.13, 10.395, 17.815], [0.414, 7.518, 14.042], [8.339, 3.164, 12.753], [6.401, 3.619, 15.569], [8.548, 3.943, 14.83], [3.103, 1.023, 15.805], [4.38, 4.887, 19.158], [2.211, 5.373, 11.011], [5.551, 0.996, 12.355], [6.657, 2.107, 13.868]]}, "structure_after_r2SCAN": {"cell_angstrom": [10.5, 10.5, 29.0], "elements": "O Si Si Si O O O Si O O O Si Si O Si O Si Si Si O Si O O Si O O O Si Si O O O O O Si O O Si O O Si O O O O Si O O Si O O O O Si O Si O O O Si Si O O Si O O O O O O O O Hf O O Hf O O O O Hf O O Hf Hf O Hf O O O Hf O Hf O O O O O Hf O Hf O O O Hf O O Hf O O Hf Hf O O Hf O O O O Hf Hf O O O O Hf O Hf O O Hf O O O Hf O O O Hf O Hf O O Hf O Mg O O Mg Mg O O O Y Y Y O Y O O Mg O", "tags": "111000111110010001101110010110011100010110000011001010110000011100100001212122111212211222111112212121112212111121222211221111222212112222221121111111111111111111", "positions_angstrom": [[3.174, 3.419, 12.491], [3.491, 4.584, 11.372], [6.365, 7.376, 9.34], [1.159, 3.825, 6.135], [6.919, 7.622, 6.15], [6.469, 1.469, 6.372], [10.266, 4.39, 10.188], [0.541, 5.023, 11.506], [9.509, 1.144, 12.833], [7.487, 2.107, 10.936], [4.02, 0.487, 14.017], [8.874, 3.632, 6.46], [10.361, 4.846, 8.636], [4.817, 1.461, 16.293], [3.841, 4.795, 5.939], [1.033, 4.197, 7.722], [7.846, 0.888, 7.049], [7.341, 0.738, 10.174], [4.556, 9.78, 10.133], [4.77, 3.497, 5.54], [6.172, 5.905, 11.887], [9.914, 1.229, 10.009], [0.64, 10.164, 11.211], [8.081, 8.376, 7.034], [1.217, 0.791, 8.372], [6.733, 4.56, 12.452], [1.856, 8.238, 7.552], [3.061, 8.257, 14.738], [0.414, 0.025, 9.512], [8.982, 2.022, 6.754], [10.392, 9.069, 9.004], [4.544, 5.733, 11.776], [6.374, 8.482, 15.333], [8.257, 10.124, 11.03], [2.26, 1.358, 7.269], [3.602, 4.779, 7.538], [3.718, 9.927, 8.762], [1.833, 3.213, 13.477], [2.317, 4.683, 5.346], [0.544, 3.757, 12.583], [5.887, 8.241, 13.757], [7.567, 8.204, 8.594], [1.594, 2.268, 6.12], [10.159, 4.002, 5.509], [4.715, 6.122, 5.617], [6.066, 3.047, 6.423], [1.583, 1.617, 13.767], [5.318, 8.358, 10.102], [0.318, 7.854, 8.028], [0.245, 6.421, 8.801], [3.675, 10.192, 11.387], [8.157, 9.908, 6.493], [2.049, 4.06, 14.816], [4.162, 3.597, 8.48], [-0.068, 6.302, 12.217], [8.588, 5.005, 15.842], [7.372, 3.883, 5.898], [3.384, 2.216, 8.081], [7.768, 0.681, 8.635], [3.17, 9.232, 7.386], [5.41, 7.195, 6.627], [4.061, 3.836, 10.049], [6.825, 6.306, 10.439], [9.621, 0.425, 11.417], [5.585, 6.609, 8.142], [2.811, 0.039, 6.492], [5.748, 0.396, 10.315], [9.612, 7.793, 6.907], [8.996, 4.578, 7.783], [4.389, 8.449, 6.695], [5.712, 3.369, 7.995], [1.88, 9.202, 14.101], [3.714, -0.334, 23.187], [1.356, 8.661, 19.895], [5.186, -0.332, 21.802], [2.673, -0.221, 19.531], [2.421, 8.424, 23.559], [7.706, 6.666, 21.608], [6.327, 2.996, 17.876], [4.132, 6.686, 17.263], [0.059, 5.156, 18.43], [7.709, 3.167, 21.609], [4.471, 4.432, 16.309], [3.714, 3.167, 23.19], [6.298, 4.92, 22.094], [4.455, 9.607, 18.834], [2.666, 5.249, 16.385], [5.181, 6.668, 21.8], [-0.385, 1.416, 23.61], [-0.386, 8.418, 23.612], [5.499, 1.111, 18.314], [7.116, 5.191, 16.577], [7.674, 3.175, 19.514], [1.325, 6.57, 17.432], [6.511, 4.912, 19.853], [2.46, -0.332, 21.601], [4.862, 8.416, 23.615], [6.594, 7.097, 12.911], [8.966, 3.167, 23.19], [9.144, 6.366, 15.188], [1.047, 4.921, 22.088], [3.642, 1.576, 18.96], [6.469, 1.47, 19.978], [6.416, 10.11, 17.173], [1.051, 1.419, 22.087], [-0.07, 6.67, 21.797], [3.702, 9.107, 15.995], [6.301, 1.417, 22.095], [6.18, 9.729, 13.192], [8.982, 2.007, 18.571], [9.811, 0.598, 14.774], [5.527, 5.3, 18.05], [5.186, 3.168, 21.803], [0.467, 1.297, 16.225], [1.05, 8.42, 22.086], [-0.065, -0.331, 21.796], [-0.388, 4.918, 23.613], [4.859, 4.918, 23.616], [9.7, 9.187, 14.894], [2.61, 3.383, 19.462], [8.964, 6.668, 23.19], [7.712, -0.339, 21.609], [6.45, 7.211, 18.43], [9.586, 9.658, 17.742], [9.008, 4.649, 19.546], [-0.039, 0.923, 18.131], [2.458, 3.17, 21.606], [8.969, -0.335, 23.189], [7.672, 4.92, 23.563], [7.675, 1.42, 23.564], [0.536, 8.243, 18.188], [2.418, 4.923, 23.559], [1.211, 4.727, 20.015], [1.761, 3.881, 17.66], [6.299, 8.418, 22.093], [2.454, 6.677, 21.604], [-0.067, 3.17, 21.797], [2.422, 1.42, 23.558], [3.711, 6.669, 23.188], [4.862, 1.417, 23.616], [5.191, 8.375, 17.424], [9.7, 4.409, 16.826], [7.672, 8.417, 23.566], [5.941, 0.247, 15.036], [2.248, 6.866, 14.998], [2.369, 0.022, 12.732], [7.991, 0.664, 15.423], [9.616, 7.022, 18.739], [8.161, 9.248, 16.389], [7.972, 6.38, 19.647], [1.201, 1.341, 19.764], [4.297, 7.901, 13.756], [1.755, 10.058, 17.738], [0.142, 7.332, 14.097], [8.018, 3.011, 12.78], [6.134, 3.337, 15.619], [8.238, 3.777, 14.807], [2.725, 0.743, 15.743], [4.025, 4.569, 19.118], [2.082, 5.294, 11.043], [5.167, 0.801, 12.401], [6.292, 1.895, 13.803]]}, "run_times": ["melt and quench of 2 cells with the learned potential PET-MAD, 64 runs (162 atoms): 3,751 to 5,517 s each on 4 vCPUs (AMD EPYC).", "r²SCAN relaxation, 128 runs (162 atoms): 134 to 1,151 s each on 16 vCPUs (AMD EPYC, Intel Xeon).", "HSE06 single point, 4 runs (162 atoms): 426 to 586 s each on 16 vCPUs (AMD EPYC)."]}